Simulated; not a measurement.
{"step": "CH2* → CH* + H*", "face": "IrAl(110)", "about": "Part of a network of reactions for the thermal atomic layer deposition of IrAl on itself. The slab was cut from the crystal at rev-vdW-DF2's lattice (a = 3.006 Å), and is 6.5 Å thick, with its lowest 50% of atoms held and Al and Ir outermost. In rev-vdW-DF2 it had the lowest surface energy, by only 1 to 3%, of 8 endings of 5 low-index faces that aren't polar, each in its smallest cell, at chemical potentials midway between those of the film's equilibria with its two neighbouring solids. In rev-vdW-DF2's tests of this slab with Cl, CO and an adatom, a finer k-mesh than the energies' moved an energy of adsorption by up to 0.04 eV (2.2%), a wider cell (where the site was the same) by 0.02 eV (1.0%), and more held layers by 0.08 eV (4.1%), where the percentages are of those energies' mean size.", "method": "Plane-wave PAW DFT in our DFT code. rev-vdW-DF2 made the structures and vibrations, from starts that learned potentials proposed, and r²SCAN+rVV10, optB88-vdW and RPBE are single points on those structures. optB88-vdW is close kin to rev-vdW-DF2, so their agreement shows little, and RPBE has no dispersion, so it binds large fragments too weakly. A star marks what is adsorbed. Each fragment is alone in its cell on a clean face, where a film that grows is crowded and rough. Energies are electronic, with no zero-point energy unless they say so. The slab is Al32Ir32, with its lowest 32 atoms held, in a cell of 1.02 nm² by 22.5 Å, with a dipole correction. Its k-mesh is 2×2 shifted for structures and 3×3 for energies, which are extrapolated from a Gaussian smearing of 0.2 eV. Each energy had a search for lower electronic states. rev-vdW-DF2's also tested for a magnet, and the other methods have spin only where it found one. Wavenumbers are with the slab held still, so by the reduced mass the stretch of a bond to one of its atoms is too low, by up to about half where that atom is much the lighter. Reactants and products are each at their lowest found, and apart, from runs that aren't among those timed here. Atoms count as bonded within 1.22 times the sum of their covalent radii plus 0.1 Å, and hollows of different stacking aren't told apart.", "search": "The learned potential PET-MAD began 18 scans and 40 guesses with the bonds half made, and refined the lowest, which it also tried at 24 other places. Another learned potential climbed from 32 copies of the lowest tops. DFT tried 2 of the lowest paths, and a lower one may exist. Moves between sites and conformers are taken to be faster than the step. One calculator jumped between all these structures, which is the likely cause of any warning on its trajectory's energy.", "known_errors": ["Against 15 barriers of small molecules on Ru, Rh, Ir and NiAl, derived from measurements (three are those of functionals that match molecular beams, one of them RPBE), the mean absolute error was 0.41 eV (46% of the mean size) in rev-vdW-DF2, 0.50 (55%) in r²SCAN+rVV10, 0.35 (39%) in optB88-vdW and 0.16 (18%) in RPBE. On average rev-vdW-DF2 put the 7 from the gas 0.56 eV (77%) too low, the 5 splittings on the surface 0.29 eV (31%) too low and the 3 recombinations 0.28 eV (22%) too high. In rev-vdW-DF2, 29 differences between them of over 0.2 eV (0.87 on average) were 58% off, and 86% had the right sign. So rev-vdW-DF2 missed our pass mark (0.2 eV and 25%, with differences under 50% off and 85% right in sign). RPBE met it. Trends between faces are barely tested. No measured case had a halogen, a precursor or a large ligand, or was on Mo or a silicide.", "A random 162 steps were searched again on PET-MAD alone, about three times as hard and from another seed. In rev-vdW-DF2 its top was over 0.1 eV lower (about 14% of a typical barrier) in 24, and that much higher in 11. Only 10 of the lower ones were converged saddles that lead to the products, and those were at most 0.5 eV lower.", "As a test of the program alone, VASP made r²SCAN+rVV10 single points on the same structures for 1099 steps of smaller fragments without spin. Its barriers differed from our DFT code's by a mean 0.004 eV (0.6% of their mean size), and by at most 0.03."], "outcome": "The top is a saddle that was converged on DFT's forces, with a negative curvature along its mode. DFT relaxations from its two sides gave the structures before and after it. Those could stop at 0.05 eV/Å, so either may be a shelf and no true minimum.", "top_above_the_reactants_eV": {"rev-vdW-DF2": 0.59, "r²SCAN+rVV10": 0.63, "optB88-vdW": 0.59, "RPBE": 0.7, "range": "0.11 eV, 18% of their mean size (0.04 eV without RPBE)"}, "reaction_energy_eV": {"rev-vdW-DF2": -0.15, "r²SCAN+rVV10": -0.21, "optB88-vdW": -0.09, "RPBE": -0.16, "range": "0.12 eV, 79% of their mean size (0.12 eV without RPBE)", "signs": "agree"}, "rates": {"about": "By transition-state theory, at kT/h over the highest in free energy of the top and the two sides, with no tunnelling, diffusion or count of equivalent paths. Where two fragments meet, a constant is per site, and is to be multiplied by both coverages. The adsorbate's atoms vibrate harmonically on a rigid slab, with imaginary modes and those under 50 cm⁻¹ raised to that, which understates the entropy of what is loosely bound.", "°C": [200, 300, 400], "forward": {"rev-vdW-DF2_zero_point_change_to_the_top_eV": -0.12, "rev-vdW-DF2_prefactor_over_the_top_at_300_°C_per_s": "9.0e+12", "log10_rate_constant_per_s": {"rev-vdW-DF2": [7.9, 8.8, 9.5], "r²SCAN+rVV10": [7.5, 8.5, 9.2], "optB88-vdW": [7.9, 8.8, 9.5], "RPBE": [6.7, 7.9, 8.7], "range": [1.2, 0.9, 0.8], "range_without_RPBE": [0.4, 0.3, 0.3]}}, "backward": {"rev-vdW-DF2_zero_point_change_to_the_top_eV": 0.0, "rev-vdW-DF2_prefactor_over_the_top_at_300_°C_per_s": "1.4e+12", "log10_rate_constant_per_s": {"rev-vdW-DF2": [4.2, 5.6, 6.6], "r²SCAN+rVV10": [3.1, 4.7, 5.8], "optB88-vdW": [4.8, 6.1, 7.0], "RPBE": [3.0, 4.6, 5.7], "range": [1.8, 1.5, 1.3], "range_without_RPBE": [1.7, 1.4, 1.2]}}}, "in_rev-vdW-DF2": {"apart": {"CH2*": "C to 1 Al and 2 Ir; H to 1 Al", "CH*": "C to 2 Ir", "H*": "H to 1 Ir"}, "along_the_path": {"before": {"eV_against_the_top_on_the_structures_mesh": -0.59, "parting_C1–H3_Å": 1.1, "bonded": "C to 1 Al and 2 Ir; H to 1 Al"}, "top": {"eV_against_the_top_on_the_structures_mesh": 0.0, "parting_C1–H3_Å": 1.48, "bonded": "C to 1 Al and 2 Ir; H to 1 Ir"}, "after": {"eV_against_the_top_on_the_structures_mesh": -0.43, "parting_C1–H3_Å": 2.45, "bonded": "C to 1 Al and 2 Ir; H to 1 Ir"}}, "at_the_top": {"bonds_to_the_slab_Å": {"C1–Al(s)": [1.95], "C1–Ir(s)": [2.1, 2.23], "H3–Ir(s)": [1.68]}, "own_bonds_Å": {"C1–H2": 1.1}, "bader_charge_e": -0.85, "bader_charges_e": {"C1": -0.91, "H2": 0.07, "H3": -0.01}, "work_function_eV": {"clean": 5.22, "with_it": 4.97}, "d_band_centre_of_the_bonded_atoms_when_clean_eV": -1.69, "largest_move_of_a_slab_atom_Å": 0.27, "wavenumbers_cm-1": "620i 315 361 496 543 701 1037 1913 3014", "structure_Å": "C1 0.00 0.00 1.18; H2 0.21 0.09 2.25; H3 -0.25 -1.42 1.49; Al(s) -1.38 0.84 0.09; Ir(s) 1.51 0.58 -0.16; Ir(s) -0.14 -1.80 -0.13"}}, "run_times": ["a search for a fragment's poses with the learned potential PET-MAD (67 atoms): 75 s on 16 vCPUs (AMD EPYC).", "a search for a step's saddles with the learned potential PET-MAD (67 atoms): 458 s on 16 vCPUs (AMD EPYC).", "rev-vdW-DF2 search for a saddle and its ends in our DFT code, with the learned potential PET-MAD choosing the steps (67 atoms): 292 s on 16 vCPUs (AMD EPYC).", "rev-vdW-DF2 relaxation of a slab in our DFT code (64 atoms): 18 s on 16 vCPUs (AMD EPYC).", "rev-vdW-DF2 single point on a slab in our DFT code, with a search for lower electronic states, 3 runs (64 to 67 atoms): 18 to 208 s each on 16 vCPUs (AMD EPYC).", "r²SCAN+rVV10 single point on a slab in our DFT code, with a search for lower electronic states, 2 runs (64 to 67 atoms): 67 to 70 s each on 16 vCPUs (AMD EPYC).", "optB88-vdW single point on a slab in our DFT code, with a search for lower electronic states, 2 runs (64 to 67 atoms): 24 to 34 s each on 16 vCPUs (AMD EPYC).", "RPBE single point on a slab in our DFT code, with a search for lower electronic states, 2 runs (64 to 67 atoms): 18 to 28 s each on 16 vCPUs (AMD EPYC, Intel Xeon).", "searches for saddles and their ends with a learned potential, and not DFT (67 atoms): 15 s on one shared H100.", "rev-vdW-DF2 force constants of an adsorbate by finite differences in our DFT code (67 atoms): 148 s on 16 vCPUs (AMD EPYC)."]}